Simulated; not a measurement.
{"formula": "NiIr2S4", "space_group": "Fd-3m", "property": "altermagnetism and spin splitting", "method": {"name": "r²SCAN", "program": "dft", "known_error": "Its classing of a given order agreed with a second analysis for all 137 antiferromagnets in our tests, so it is as sure as the calculated order and structure."}, "notes": ["The values leave out spin–orbit coupling.", "The remaining notes are on the crystal's structure and ground state.", "Without a U, r²SCAN can turn an insulating sulfide or selenide with moments into a metal, as r²SCAN did GaV₄S₈ in our tests, though most such metals had no gap in HSE06 either.", "r²SCAN can give a metal moments that are too large, or that the real one lacks, and can choose the wrong order."], "caution": "The crystal's structure or ground state is in some doubt; see the notes after the results.", "structure": {"origin_choice": 2, "cell": {"a": 9.769}, "sites": [["Ni", "8a", 0.125, 0.125, 0.125], ["Ir", "16d", 0.5, 0.5, 0.5], ["S", "32e", 0.2576, 0.2576, 0.2576]], "relaxed_in": "r²SCAN", "starting_structure": "a calculated one from the Open Quantum Materials Database"}, "values": {"is_altermagnet": false, "largest_spin_moment_within_a_sphere_μB": 0.84}, "ground_state": {"method": "r²SCAN", "program": "dft", "energy_above_hull_meV_per_atom": 18, "magnetic_order": "antiferromagnetic"}, "notes_on_the_results": {"notes": ["In the calculated order, spins are opposed in 1/4 of the Ni–Ni pairs at 4.23 Å. The real crystal's pattern can be another.", "It isn't an altermagnet, since a translation takes one spin's atoms to the other's, which makes the two spins' bands the same at every k-point. None of the orders that were searched is one.", "The remaining notes are on the crystal's structure and ground state.", "In its magnetic order, a distortion strains the crystal by up to 0.4% and shifts atoms by up to 0.02 Å, which is averaged out in the structure that is given."]}}